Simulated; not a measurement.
{"formula": "Rb6Si10O23", "space_group": "Amm2", "property": "infrared spectrum", "method": {"name": "r²SCAN, from the harmonic vibrations at Γ and the Born charges", "program": "dft", "known_error": "In our tests of r²SCAN on 200 measured infrared and Raman lines of 41 crystals, half of the frequencies were within 1.6% and nine in ten within 7%, soft ones worst, but no intensity was compared with a measurement."}, "notes": ["By symmetry, the optical modes are 24A2, seen in Raman spectra alone; and 32A1 + 28B1 + 30B2, seen in both Raman and infrared spectra.", "Only a few kinds of bond are examined in naming a mode's motion, so it may also stretch others.", "The lines are at their harmonic, transverse frequencies. Stability away from Γ wasn't calculated. Intensities are areas, averaged over directions and for a mole of the formula as it's written. A relative one has the largest as 100, and is null where symmetry forbids the line. Brackets give the direction of the field that is absorbed. Only the main shares of the kinetic energy are given.", "The remaining notes are on the crystal's structure and ground state.", "The gap in r²SCAN is typically 20 to 30% too narrow, by our tests."], "caution": "Some of these results are doubtful; see the notes after them.", "structure": {"cell": {"a": 8.06, "b": 16.308, "c": 9.344}, "sites": [["Rb", "2a", 0, 0, 0], ["Rb", "2b", 0.5, 0, 0.0076], ["Rb", "4d", 0, 0.1215, 0.6356], ["Rb", "4e", 0.5, 0.1189, 0.6487], ["Si", "4c", 0.1997, 0, 0.3559], ["Si", "8f", 0.1906, 0.1955, 0.9734], ["Si", "8f", 0.3119, 0.1731, 0.2745], ["O", "2a", 0, 0, 0.3256], ["O", "4c", 0.2481, 0, 0.5184], ["O", "4d", 0, 0.1872, 0.0346], ["O", "4e", 0.5, 0.1854, 0.3337], ["O", "8f", 0.1906, 0.2147, 0.3906], ["O", "8f", 0.2493, 0.1208, 0.881], ["O", "8f", 0.2705, 0.077, 0.2582], ["O", "8f", 0.2999, 0.2159, 0.1191]], "relaxed_in": "r²SCAN", "starting_structure": "a measured one from the Crystallography Open Database"}, "values": {"infrared_active_lines": 90, "strongest_line_cm-1": 1017, "its_intensity_km_per_mol": 3779, "total_intensity_km_per_mol": 24331, "highest_polar_longitudinal_frequency_cm-1": 1155, "lines": [{"frequency_cm-1": 36, "symmetry": "B2 (∥ b)", "relative_intensity": 0, "raman_active": true, "kinetic_energy": "O 77%, Rb 15%"}, {"frequency_cm-1": 44, "symmetry": "B1 (∥ a)", "relative_intensity": 0, "raman_active": true, "kinetic_energy": "Rb 97%"}, {"frequency_cm-1": 47, "symmetry": "A2", "relative_intensity": null, "raman_active": true, "kinetic_energy": "Rb 99%"}, {"frequency_cm-1": 52, "symmetry": "A1 (∥ c)", "relative_intensity": 0, "raman_active": true, "kinetic_energy": "Rb 90%"}, {"frequency_cm-1": 55, "symmetry": "B2 (∥ b)", "relative_intensity": 0, "raman_active": true, "kinetic_energy": "Rb 92%"}, {"frequency_cm-1": 56, "symmetry": "B2 (∥ b)", "relative_intensity": 0, "raman_active": true, "kinetic_energy": "Rb 97%"}, {"frequency_cm-1": 59, "symmetry": "B1 (∥ a)", "relative_intensity": 3, "raman_active": true, "kinetic_energy": "Rb 43%, O 35%, Si 22%"}, {"frequency_cm-1": 67, "symmetry": "A1 (∥ c)", "relative_intensity": 0, "raman_active": true, "kinetic_energy": "Rb 80%"}, {"frequency_cm-1": 69, "symmetry": "B2 (∥ b)", "relative_intensity": 0, "raman_active": true, "kinetic_energy": "Rb 92%"}, {"frequency_cm-1": 71, "symmetry": "A1 (∥ c)", "relative_intensity": 0, "raman_active": true, "kinetic_energy": "Rb 92%"}, {"frequency_cm-1": 72, "symmetry": "A2", "relative_intensity": null, "raman_active": true, "kinetic_energy": "O 61%, Si 27%"}, {"frequency_cm-1": 74, "symmetry": "B2 (∥ b)", "relative_intensity": 2, "raman_active": true, "kinetic_energy": "Rb 75%, O 18%"}, {"frequency_cm-1": 75, "symmetry": "B2 (∥ b)", "relative_intensity": 0, "raman_active": true, "kinetic_energy": "Rb 96%"}, {"frequency_cm-1": 75, "symmetry": "B1 (∥ a)", "relative_intensity": 0, "raman_active": true, "kinetic_energy": "O 51%, Rb 27%, Si 22%"}, {"frequency_cm-1": 76, "symmetry": "A1 (∥ c)", "relative_intensity": 0, "raman_active": true, "kinetic_energy": "Rb 92%"}, {"frequency_cm-1": 77, "symmetry": "B1 (∥ a)", "relative_intensity": 0, "raman_active": true, "kinetic_energy": "Rb 80%"}, {"frequency_cm-1": 79, "symmetry": "A2", "relative_intensity": null, "raman_active": true, "kinetic_energy": "Rb 88%"}, {"frequency_cm-1": 86, "symmetry": "A1 (∥ c)", "relative_intensity": 0, "raman_active": true, "kinetic_energy": "Rb 89%"}, {"frequency_cm-1": 90, "symmetry": "B1 (∥ a)", "relative_intensity": 1, "raman_active": true, "kinetic_energy": "Rb 69%, O 22%"}, {"frequency_cm-1": 92, "symmetry": "A1 (∥ c)", "relative_intensity": 3, "raman_active": true, "kinetic_energy": "Rb 60%, O 28%"}, {"frequency_cm-1": 96, "symmetry": "A1 (∥ c)", "relative_intensity": 0, "raman_active": true, "kinetic_energy": "O 57%, Si 24%, Rb 19%"}, {"frequency_cm-1": 101, "symmetry": "B1 (∥ a)", "relative_intensity": 1, "raman_active": true, "kinetic_energy": "O 48%, Rb 37%, Si 15%"}, {"frequency_cm-1": 103, "symmetry": "B2 (∥ b)", "relative_intensity": 0, "raman_active": true, "kinetic_energy": "O 84%"}, {"frequency_cm-1": 107, "symmetry": "A1 (∥ c)", "relative_intensity": 0, "raman_active": true, "kinetic_energy": "O 64%, Rb 30%"}, {"frequency_cm-1": 109, "symmetry": "B2 (∥ b)", "relative_intensity": 3, "raman_active": true, "kinetic_energy": "Rb 70%, O 21%"}, {"frequency_cm-1": 113, "symmetry": "A2", "relative_intensity": null, "raman_active": true, "kinetic_energy": "O 92%"}, {"frequency_cm-1": 120, "symmetry": "B2 (∥ b)", "relative_intensity": 0, "raman_active": true, "kinetic_energy": "O 81%"}, {"frequency_cm-1": 134, "symmetry": "A1 (∥ c)", "relative_intensity": 0, "raman_active": true, "kinetic_energy": "O 94%"}, {"frequency_cm-1": 138, "symmetry": "A2", "relative_intensity": null, "raman_active": true, "kinetic_energy": "O 73%, Si 26%"}, {"frequency_cm-1": 145, "symmetry": "B1 (∥ a)", "relative_intensity": 0, "raman_active": true, "kinetic_energy": "O 66%, Si 33%"}, {"frequency_cm-1": 152, "symmetry": "B1 (∥ a)", "relative_intensity": 0, "raman_active": true, "kinetic_energy": "O 87%"}, {"frequency_cm-1": 158, "symmetry": "B2 (∥ b)", "relative_intensity": 0, "raman_active": true, "kinetic_energy": "O 76%, Si 21%"}, {"frequency_cm-1": 163, "symmetry": "A2", "relative_intensity": null, "raman_active": true, "kinetic_energy": "O 75%, Si 25%"}, {"frequency_cm-1": 167, "symmetry": "A1 (∥ c)", "relative_intensity": 0, "raman_active": true, "kinetic_energy": "O 80%, Si 19%"}, {"frequency_cm-1": 183, "symmetry": "A2", "relative_intensity": null, "raman_active": true, "kinetic_energy": "O 55%, Si 45%"}, {"frequency_cm-1": 202, "symmetry": "A1 (∥ c)", "relative_intensity": 0, "raman_active": true, "kinetic_energy": "O 83%, Si 17%"}, {"frequency_cm-1": 214, "symmetry": "B2 (∥ b)", "relative_intensity": 2, "raman_active": true, "kinetic_energy": "O 83%, Si 16%"}, {"frequency_cm-1": 217, "symmetry": "B1 (∥ a)", "relative_intensity": 1, "raman_active": true, "kinetic_energy": "O 81%, Si 19%"}, {"frequency_cm-1": 238, "symmetry": "A1 (∥ c)", "relative_intensity": 6, "raman_active": true, "kinetic_energy": "O 75%, Si 25%"}, {"frequency_cm-1": 239, "symmetry": "B2 (∥ b)", "relative_intensity": 0, "raman_active": true, "kinetic_energy": "O 85%"}, {"frequency_cm-1": 255, "symmetry": "A2", "relative_intensity": null, "raman_active": true, "kinetic_energy": "O 83%, Si 17%"}, {"frequency_cm-1": 258, "symmetry": "B1 (∥ a)", "relative_intensity": 3, "raman_active": true, "kinetic_energy": "O 74%, Si 25%"}, {"frequency_cm-1": 270, "symmetry": "A1 (∥ c)", "relative_intensity": 0, "raman_active": true, "kinetic_energy": "O 79%, Si 21%"}, {"frequency_cm-1": 281, "symmetry": "A2", "relative_intensity": null, "raman_active": true, "kinetic_energy": "O 78%, Si 22%"}, {"frequency_cm-1": 286, "symmetry": "B2 (∥ b)", "relative_intensity": 3, "raman_active": true, "kinetic_energy": "O 80%, Si 20%"}, {"frequency_cm-1": 291, "symmetry": "A1 (∥ c)", "relative_intensity": 0, "raman_active": true, "kinetic_energy": "O 95%"}, {"frequency_cm-1": 297, "symmetry": "B2 (∥ b)", "relative_intensity": 3, "raman_active": true, "kinetic_energy": "O 88%"}, {"frequency_cm-1": 307, "symmetry": "A2", "relative_intensity": null, "raman_active": true, "kinetic_energy": "O 71%, Si 29%"}, {"frequency_cm-1": 328, "symmetry": "B1 (∥ a)", "relative_intensity": 1, "raman_active": true, "kinetic_energy": "O 68%, Si 32%"}, {"frequency_cm-1": 338, "symmetry": "B2 (∥ b)", "relative_intensity": 1, "raman_active": true, "kinetic_energy": "O 82%, Si 18%"}, {"frequency_cm-1": 348, "symmetry": "A1 (∥ c)", "relative_intensity": 0, "raman_active": true, "kinetic_energy": "O 89%"}, {"frequency_cm-1": 349, "symmetry": "B1 (∥ a)", "relative_intensity": 2, "raman_active": true, "kinetic_energy": "O 62%, Si 38%"}, {"frequency_cm-1": 350, "symmetry": "A2", "relative_intensity": null, "raman_active": true, "kinetic_energy": "O 56%, Si 44%"}, {"frequency_cm-1": 358, "symmetry": "B2 (∥ b)", "relative_intensity": 0, "raman_active": true, "kinetic_energy": "O 94%"}, {"frequency_cm-1": 366, "symmetry": "B1 (∥ a)", "relative_intensity": 0, "raman_active": true, "kinetic_energy": "O 66%, Si 34%"}, {"frequency_cm-1": 373, "symmetry": "A2", "relative_intensity": null, "raman_active": true, "kinetic_energy": "O 87%"}, {"frequency_cm-1": 385, "symmetry": "B1 (∥ a)", "relative_intensity": 4, "raman_active": true, "kinetic_energy": "O 60%, Si 40%"}, {"frequency_cm-1": 388, "symmetry": "B2 (∥ b)", "relative_intensity": 4, "raman_active": true, "kinetic_energy": "O 90%"}, {"frequency_cm-1": 392, "symmetry": "A1 (∥ c)", "relative_intensity": 0, "raman_active": true, "kinetic_energy": "O 89%"}, {"frequency_cm-1": 401, "symmetry": "A1 (∥ c)", "relative_intensity": 0, "raman_active": true, "kinetic_energy": "O 86%"}, {"frequency_cm-1": 403, "symmetry": "A2", "relative_intensity": null, "raman_active": true, "kinetic_energy": "O 62%, Si 38%"}, {"frequency_cm-1": 412, "symmetry": "B1 (∥ a)", "relative_intensity": 0, "raman_active": true, "kinetic_energy": "O 65%, Si 35%"}, {"frequency_cm-1": 414, "symmetry": "A1 (∥ c)", "relative_intensity": 0, "raman_active": true, "kinetic_energy": "O 94%"}, {"frequency_cm-1": 414, "symmetry": "B2 (∥ b)", "relative_intensity": 0, "raman_active": true, "kinetic_energy": "O 93%"}, {"frequency_cm-1": 431, "symmetry": "A1 (∥ c)", "relative_intensity": 2, "raman_active": true, "kinetic_energy": "O 90%"}, {"frequency_cm-1": 447, "symmetry": "B2 (∥ b)", "relative_intensity": 1, "raman_active": true, "kinetic_energy": "O 88%"}, {"frequency_cm-1": 455, "symmetry": "B1 (∥ a)", "relative_intensity": 18, "raman_active": true, "kinetic_energy": "O 66%, Si 34%"}, {"frequency_cm-1": 461, "symmetry": "A2", "relative_intensity": null, "raman_active": true, "kinetic_energy": "O 65%, Si 35%"}, {"frequency_cm-1": 470, "symmetry": "B2 (∥ b)", "relative_intensity": 6, "raman_active": true, "kinetic_energy": "O 75%, Si 25%"}, {"frequency_cm-1": 476, "symmetry": "A2", "relative_intensity": null, "raman_active": true, "kinetic_energy": "O 72%, Si 28%"}, {"frequency_cm-1": 482, "symmetry": "A1 (∥ c)", "relative_intensity": 6, "raman_active": true, "kinetic_energy": "O 69%, Si 31%"}, {"frequency_cm-1": 487, "symmetry": "B1 (∥ a)", "relative_intensity": 25, "raman_active": true, "kinetic_energy": "O 60%, Si 40%"}, {"frequency_cm-1": 496, "symmetry": "A1 (∥ c)", "relative_intensity": 23, "raman_active": true, "kinetic_energy": "O 61%, Si 39%"}, {"frequency_cm-1": 501, "symmetry": "B2 (∥ b)", "relative_intensity": 26, "raman_active": true, "kinetic_energy": "O 66%, Si 34%"}, {"frequency_cm-1": 542, "symmetry": "A1 (∥ c)", "relative_intensity": 0, "raman_active": true, "kinetic_energy": "O 75%, Si 25%"}, {"frequency_cm-1": 577, "symmetry": "B2 (∥ b)", "relative_intensity": 0, "raman_active": true, "kinetic_energy": "Si 51%, O 49%"}, {"frequency_cm-1": 584, "symmetry": "B1 (∥ a)", "relative_intensity": 2, "raman_active": true, "kinetic_energy": "O 62%, Si 38%"}, {"frequency_cm-1": 602, "symmetry": "A1 (∥ c)", "relative_intensity": 5, "raman_active": true, "kinetic_energy": "O 58%, Si 42%"}, {"frequency_cm-1": 635, "symmetry": "B2 (∥ b)", "relative_intensity": 0, "raman_active": true, "kinetic_energy": "O 63%, Si 37%"}, {"frequency_cm-1": 640, "symmetry": "A2", "relative_intensity": null, "raman_active": true, "kinetic_energy": "Si 62%, O 38%"}, {"frequency_cm-1": 696, "symmetry": "B1 (∥ a)", "relative_intensity": 0, "raman_active": true, "kinetic_energy": "O 52%, Si 48%"}, {"frequency_cm-1": 699, "symmetry": "A2", "relative_intensity": null, "raman_active": true, "kinetic_energy": "O 51%, Si 49%", "motion": "stretches Si–O"}, {"frequency_cm-1": 703, "symmetry": "A1 (∥ c)", "relative_intensity": 2, "raman_active": true, "kinetic_energy": "Si 66%, O 34%"}, {"frequency_cm-1": 749, "symmetry": "A2", "relative_intensity": null, "raman_active": true, "kinetic_energy": "Si 77%, O 23%", "motion": "stretches Si–O"}, {"frequency_cm-1": 757, "symmetry": "A1 (∥ c)", "relative_intensity": 7, "raman_active": true, "kinetic_energy": "Si 74%, O 26%", "motion": "stretches Si–O"}, {"frequency_cm-1": 762, "symmetry": "B2 (∥ b)", "relative_intensity": 3, "raman_active": true, "kinetic_energy": "Si 77%, O 23%", "motion": "stretches Si–O"}, {"frequency_cm-1": 766, "symmetry": "B1 (∥ a)", "relative_intensity": 14, "raman_active": true, "kinetic_energy": "Si 74%, O 26%", "motion": "stretches Si–O"}, {"frequency_cm-1": 784, "symmetry": "A1 (∥ c)", "relative_intensity": 3, "raman_active": true, "kinetic_energy": "Si 69%, O 31%", "motion": "stretches Si–O"}, {"frequency_cm-1": 794, "symmetry": "B2 (∥ b)", "relative_intensity": 3, "raman_active": true, "kinetic_energy": "Si 69%, O 31%", "motion": "stretches Si–O"}, {"frequency_cm-1": 805, "symmetry": "A1 (∥ c)", "relative_intensity": 0, "raman_active": true, "kinetic_energy": "Si 70%, O 30%", "motion": "stretches Si–O"}, {"frequency_cm-1": 805, "symmetry": "B2 (∥ b)", "relative_intensity": 5, "raman_active": true, "kinetic_energy": "Si 76%, O 24%", "motion": "stretches Si–O"}, {"frequency_cm-1": 983, "symmetry": "A2", "relative_intensity": null, "raman_active": true, "kinetic_energy": "O 80%, Si 20%", "motion": "stretches Si–O"}, {"frequency_cm-1": 989, "symmetry": "B1 (∥ a)", "relative_intensity": 65, "raman_active": true, "kinetic_energy": "O 79%, Si 21%", "motion": "stretches Si–O"}, {"frequency_cm-1": 1001, "symmetry": "A2", "relative_intensity": null, "raman_active": true, "kinetic_energy": "O 76%, Si 24%", "motion": "stretches Si–O"}, {"frequency_cm-1": 1012, "symmetry": "B1 (∥ a)", "relative_intensity": 1, "raman_active": true, "kinetic_energy": "O 72%, Si 28%", "motion": "stretches Si–O"}, {"frequency_cm-1": 1017, "symmetry": "A1 (∥ c)", "relative_intensity": 96, "raman_active": true, "kinetic_energy": "O 71%, Si 29%", "motion": "stretches Si–O"}, {"frequency_cm-1": 1017, "symmetry": "B2 (∥ b)", "relative_intensity": 100, "raman_active": true, "kinetic_energy": "O 73%, Si 27%", "motion": "stretches Si–O"}, {"frequency_cm-1": 1023, "symmetry": "B1 (∥ a)", "relative_intensity": 30, "raman_active": true, "kinetic_energy": "O 86%", "motion": "stretches Si–O"}, {"frequency_cm-1": 1024, "symmetry": "A2", "relative_intensity": null, "raman_active": true, "kinetic_energy": "O 75%, Si 25%", "motion": "stretches Si–O"}, {"frequency_cm-1": 1029, "symmetry": "B1 (∥ a)", "relative_intensity": 38, "raman_active": true, "kinetic_energy": "O 80%, Si 20%", "motion": "stretches Si–O"}, {"frequency_cm-1": 1060, "symmetry": "B1 (∥ a)", "relative_intensity": 0, "raman_active": true, "kinetic_energy": "O 60%, Si 40%", "motion": "stretches Si–O"}, {"frequency_cm-1": 1060, "symmetry": "A2", "relative_intensity": null, "raman_active": true, "kinetic_energy": "O 61%, Si 39%", "motion": "stretches Si–O"}, {"frequency_cm-1": 1076, "symmetry": "A1 (∥ c)", "relative_intensity": 0, "raman_active": true, "kinetic_energy": "O 72%, Si 28%", "motion": "stretches Si–O"}, {"frequency_cm-1": 1086, "symmetry": "A1 (∥ c)", "relative_intensity": 50, "raman_active": true, "kinetic_energy": "O 55%, Si 45%", "motion": "stretches Si–O"}, {"frequency_cm-1": 1086, "symmetry": "B2 (∥ b)", "relative_intensity": 31, "raman_active": true, "kinetic_energy": "O 58%, Si 42%", "motion": "stretches Si–O"}, {"frequency_cm-1": 1096, "symmetry": "B1 (∥ a)", "relative_intensity": 0, "raman_active": true, "kinetic_energy": "O 71%, Si 29%", "motion": "stretches Si–O"}, {"frequency_cm-1": 1104, "symmetry": "A2", "relative_intensity": null, "raman_active": true, "kinetic_energy": "O 84%, Si 16%", "motion": "stretches Si–O"}, {"frequency_cm-1": 1106, "symmetry": "B2 (∥ b)", "relative_intensity": 12, "raman_active": true, "kinetic_energy": "O 76%, Si 24%", "motion": "stretches Si–O"}, {"frequency_cm-1": 1115, "symmetry": "A2", "relative_intensity": null, "raman_active": true, "kinetic_energy": "O 72%, Si 28%", "motion": "stretches Si–O"}, {"frequency_cm-1": 1117, "symmetry": "A1 (∥ c)", "relative_intensity": 0, "raman_active": true, "kinetic_energy": "O 67%, Si 33%", "motion": "stretches Si–O"}, {"frequency_cm-1": 1117, "symmetry": "B1 (∥ a)", "relative_intensity": 7, "raman_active": true, "kinetic_energy": "O 75%, Si 25%", "motion": "stretches Si–O"}, {"frequency_cm-1": 1121, "symmetry": "B2 (∥ b)", "relative_intensity": 2, "raman_active": true, "kinetic_energy": "O 71%, Si 29%", "motion": "stretches Si–O"}, {"frequency_cm-1": 1144, "symmetry": "A1 (∥ c)", "relative_intensity": 0, "raman_active": true, "kinetic_energy": "O 74%, Si 26%", "motion": "stretches Si–O"}, {"frequency_cm-1": 1152, "symmetry": "B1 (∥ a)", "relative_intensity": 1, "raman_active": true, "kinetic_energy": "O 77%, Si 23%", "motion": "stretches Si–O"}]}, "ground_state": {"method": "r²SCAN", "program": "dft", "energy_above_hull_meV_per_atom": 0, "magnetic_order": "none"}, "notes_on_the_results": {"notes": ["The second strongest line, at 1017 cm⁻¹, is 96% as strong as the strongest, so a small error could make them change places.", "The Born charges, as means over directions and each element's atoms, are 1.22 for Rb, 3.12 for Si and −1.68 for O. A line's dipole needn't follow from the mean Born charges, since their principal values run from −3.07 to −1.06 for O."]}, "run_times": {"this_property": ["r²SCAN DFPT Γ-point phonons, permittivity and Born charges with their ground state (39 atoms, 16 k-points, further k-points of its own for the field's response): 7.1 min on 4 vCPUs (Intel Xeon Platinum 8124M)."]}}